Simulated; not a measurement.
{"material": "bilayer WTe₂", "family": "van der Waals bilayers", "design": {"layer": "WTe2"}, "method": "The DFT code. r²SCAN+rVV10 with PAW at 500 eV (700 eV for the lattice) and 0.1 eV of Gaussian smearing, on two layers in about 14 Å or more of vacuum. The lattice and atoms are relaxed, and again with the layers pressed up to 1.2 Å closer, and the lower minimum is kept. Then one layer is moved in steps of 0.1 to 0.25 Å, and the planes of atoms are nudged. Band gaps are found on a k-mesh, where any spin–orbit shift is r²SCAN's, and any shift to HSE06 is interpolated from a mesh that may be coarser.", "check_against_measurements": {"summary": "Against the shear modes of few-layer graphene, hBN and 18 stacks of chalcogenides, measured by Raman scattering or pump and probe, the mean shear stiffness was 38% off in a change between two of them, and it met the check's bar only without Bi₂Te₃ (Zhao et al., 2014), which had been set aside beforehand. It was too low in every case, and by 26 to 62% in the tellurides, among them MnBi₂Te₄ (Bartram et al., 2022), the only magnet or ternary, and one crystal's softer direction was threefold off (Froehlicher et al., 2017). Against breathing modes the normal stiffness was too low in 17 of 20 crystals, and most of its error is from Bi₂Te₃ and MnBi₂Te₄, whose measurements others contradict. The gap was 0.15 Å wider on average than 26 bulk crystals' (Crystallography Open Database), or 0.08 Å without the four whose outermost atoms are pnictogens. The work of separation missed its bar, and at 0.19 J/m² off in a change did no better than predicting none.", "properties": {"shear stiffness": {"bar": "met", "least_change_taken_as_resolved": "40%"}, "normal stiffness": {"bar": "missed, with an error in a change of 76% on all 20 crystals, against a bar of 28%, and 104% for predicting no change", "least_change_taken_as_resolved": "80%"}, "gap between the layers": {"bar": "missed, with an error in a change of 0.33 Å, against a bar of 0.15, and 0.64 for predicting no change", "least_change_taken_as_resolved": "0.35 Å"}}, "failed": {"work of separation": "an error in a change of 0.19 J/m², against a bar of 0.10 and 0.19 for predicting no change"}}, "no_result": "The stack has no clear minimum of energy near its relaxed structure.", "run_times": ["r²SCAN+rVV10 relaxation of the lattice in the DFT code, 2 runs (12 atoms): 217 to 640 s each on 16 vCPUs (AMD EPYC, Intel Xeon).", "r²SCAN+rVV10 relaxation (12 atoms): 35 s on 16 vCPUs (AMD EPYC).", "r²SCAN+rVV10 relaxation, 2 runs (6 atoms): 120 to 137 s each on 4 vCPUs (AMD EPYC).", "r²SCAN+rVV10 single points, 7 runs (12 atoms): 41 to 953 s each on 16 vCPUs (AMD EPYC, Intel Xeon)."]}